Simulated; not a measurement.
{"material": "rutile TiO₂, as a (111) film clamped to the lattice of RhO₂", "wanted": "its permittivity, soft modes and gap, as a capacitor's dielectric", "series": ["rutile TiO₂, as a (hkl) film clamped to the lattice of RhO₂: the film's plane changes", "rutile TiO₂, as a (111) film clamped to the lattice of an electrode: the electrode changes", "rutile TiO₂, as a (111) film strained towards the lattice of RhO₂: the share of the misfit changes"], "method": "Plane-wave PAW DFT in VASP 6.6.1 (a patched build, r10), at 0 K and without spin, in a neutral periodic cell, Ti₈O₁₆. It has a cutoff of 600 eV, mostly the GW potentials, a correction for Pulay stress, and 16 k-points, moved a quarter of a step off Γ. The learned potential PET-MAD searched for distortions from 33 shaken starts, and PBEsol relaxed its lowest 2 minima and went on from the lowest. Each functional relaxed the atoms and the lattice itself, and went on downhill wherever a vibration at Γ was unstable, alone or with a strain, whose stiffness was taken from the learned potential. So only distortions with this cell's period were tried. The film is a bulk cell with no surfaces, which can stretch and shear out of its plane. Its strain is counted from the stress-free cell's lattice in the same functional, made tetragonal at its own volume, and is positive in tension. The electrode gives only its lattice, which is relaxed in that functional without spin. The misfit is between the two crystals' lattices, each averaged to its ideal phase's symmetry. Force constants are by central differences: along all 69 directions in PBEsol, and along the soft and polar ones (12 in r²SCAN+rVV10 and 13 in the LDA) in the others, with PBEsol's between the rest. Optical permittivities and Born charges are by perturbation theory, which VASP doesn't have for meta-GGAs. So each permittivity that is labelled r²SCAN+rVV10 has that functional's structure and forces, but PBEsol's optical part and Born charges on that structure. For fields of 1 MV/cm, the atoms are relaxed at fixed strain under the field's forces on their zero-field Born charges, with the symmetry that the field leaves. Gaps are on a finer mesh through Γ. A hybrid's is for the r²SCAN+rVV10 structure, as PBEsol's gap there plus the hybrid's change from it on a coarse mesh. The dielectric-dependent hybrid is PBE0 with its share of exact exchange set to 1 over PBEsol's mean optical permittivity there.", "definitions": "Permittivities are relative and at fixed strain, for one domain with classical ions at 0 K, and have no part from moving walls, hopping defects or carriers. a, b and c are the conventional axes of the ideal rutile structure, as this cell deforms them. Where it shears them, values along a, b and c are along the three perpendicular directions that lie nearest to them. A mean is a third of the trace. A numerical range is for every force constant being 0.1 eV/Å² stiffer or softer, and a permittivity is given as over a value where a direction that carries a dipole is too flat to resolve. The permittivity between two fields is the change in electric displacement over the change in field, each applied to the relaxed cell. An axis's soft mode is the lowest transverse vibration that gives at least a tenth of the ions' permittivity along it, or else the one that gives most. Where several give about a tenth, a slight change in the forces can change which that is. Even with no strain, a film's plane can split equal vibrations, and so their share. A negative frequency is an imaginary one. A polar distortion is one that allows a polarisation which the ions on their ideal sites wouldn't, and may be only a dopant's off-centring. Shifts are from the nearest ideal sites, less the anions' mean shift. Their polarisation has no part from the electrons, and includes that of the atoms that move around a dopant or vacancy, which isn't ferroelectricity. Space groups hold within 0.012 Å, and coordinations are Hoppe's effective ones. A cell's framework is the bonds of the cations on Ti's sites, up to 1.3 times each one's mean length. The cell counts as its phase while it keeps most of the ideal framework's bonds, gains few others, and keeps roughly its shape, so it may be tilted, distorted, or rebuilt around a dopant.", "known_errors": ["Against measurements, where the first method is judged by marks that were set beforehand. In these checks alone, a cell with any polar distortion counts as having a 1/ε of 0, since none of the measured crystals is ferroelectric.", "1/ε of rutile, anatase, SnO₂ and GeO₂ at room temperature, in r²SCAN+rVV10, PBEsol and the LDA: 7 values are off by a mean 27%, 31% and 21%, or with signs −23%, −31% and −19% (mark 20%). That misses.", "1/ε of rutile, titanates and BaZrO₃ under 50 K, in r²SCAN+rVV10, PBEsol and the LDA: 6 values are off by a mean 32%, 49% and 31%, or with signs −27%, −49% and −2.7% (mark 20%). That misses.", "1/ε between undoped oxides or their axes, in r²SCAN+rVV10, PBEsol and the LDA: 20 changes are off by 23%, 24% and 26% of their mean size (mark 50%); the sign is right in 20, 20 and 20 of 20 (mark 80%). That passes. Scored again afterwards, with each polar cell's own permittivity: 20 changes are off by 24%, 26% and 26% of their mean size; the sign is right in 20, 19 and 20 of 20.", "Anatase's soft mode under strain, with no measurement on strained rutile, in r²SCAN+rVV10, PBEsol and the LDA: 3 changes are off by 113%, 121% and 62% of their mean size (mark 50%); the sign is right in 3, 3 and 3 of 3 (mark 100%). That misses.", "SrTiO₃'s permittivity between ±1 MV/cm at room temperature, from a fit that is probably extrapolated, and which of two directions in rutile a field lowers more, in r²SCAN+rVV10, PBEsol and the LDA: 1 value is off by 39%, 54% and 17%, or with signs 39%, 54% and 17% (mark 30%); the sign is right in 1, 1 and 1 of 1 (mark 100%). That misses.", "Undoped oxides' soft modes at room temperature, in r²SCAN+rVV10, PBEsol and the LDA: 11 values are off by a mean 17%, 27% and 15%, or with signs −14%, −27% and −9% (mark 15%). That misses.", "Lattice constants from rutile to RuO₂, IrO₂ and SnO₂, in r²SCAN+rVV10, PBEsol and the LDA: 6 changes are off by 10%, 17% and 16% of their mean size (mark 20%); the sign is right in 6, 6 and 6 of 6 (mark 100%). That passes.", "Undoped oxides' lattice constants at room temperature, in r²SCAN+rVV10, PBEsol and the LDA: 12 values are off by a mean 0.2%, 0.3% and 1.2%, or with signs −0.2%, −0.3% and −1.2% (mark 0.5%). That passes.", "Undoped oxides' optical permittivity, which for the first method is PBEsol's on its structure, in r²SCAN+rVV10, PBEsol and the LDA: 7 values are off by a mean 15%, 16% and 15%, or with signs 15%, 16% and 15% (mark 10%). That misses.", "Undoped oxides' gaps, mostly optical ones, in HSE06, the dielectric-dependent hybrid, r²SCAN+rVV10, PBEsol and the LDA: 18 values are off by a mean 8%, 6%, 29%, 42% and 40%, or with signs −2.6%, 3.0%, −29%, −42% and −40% (mark 10%); 11 changes are off by 38%, 20%, 38%, 48% and 43% of their mean size (mark 50%); the sign is right in 10, 11, 10, 9 and 10 of 11 (mark 80%). That passes.", "Undoped rutile TiO₂ is much too soft here. Its permittivity in r²SCAN+rVV10 is about 270 along a and 440 along c, against a measured 90 and 167 at room temperature, and 115 and 251 at 4 K (Samara and Peercy). So it probably turns polar too readily with strain or dopants. In PBEsol even the stress-free crystal distorts, by its vibration at (½, ½, ¼), which the real one doesn't.", "A ferroelectric cell's permittivity is that of one frozen domain. So a dopant or strain that makes it more polar can lower it here, and yet raise it at room temperature, by bringing the Curie point nearer. No such permittivity has a check against measurements.", "A finer k-mesh moved a soft mode's force constant by up to 0.1 eV/Å² in rutile, anatase and SrTiO₃, which is about 3% of a permittivity of 100, and 30% of one of 1,000. Equivalent axes can differ by as much. Four cases were repeated whole on finer meshes, which moved their gaps by under 1%.", "In the first 63 repeats in Quantum ESPRESSO, with other potentials, PBEsol's 1/ε differed by a median 3%. Soft crystals differed more: KTaO₃'s permittivity was about 330 here and 2,500 there, and BaO's 109 and 75.", "The learned potential slightly favours polar forms. Of the first 135 cells that were searched again from another seed, two ended lower, by 1 and 4 meV per formula unit. "], "doubts": ["Some of these results are doubtful; see the notes after them."], "optical_permittivity_along_a_b_c": {"LDA": [7.42, 7.42, 8.66]}, "its_share_of_the_ions'_permittivity": {"LDA": [0.32, 0.32, 0.66]}, "gap_eV": {"LDA": 1.86, "HSE06": 3.46, "dielectric-dependent hybrid": 3.07}, "dielectric-dependent_hybrid's_share_of_exact_exchange": 0.129, "space_group": {"r²SCAN+rVV10": "C2/m", "PBEsol": "C2/m", "LDA": "C2/m"}, "a_b_c_A": {"LDA": [4.493, 4.493, 2.952]}, "angles_deg": {"LDA": [90.2, 90.2, 88.4]}, "volume_per_formula_unit_A3": {"LDA": 29.78}, "as_a_film": {"electrode's_a_c_A": {"LDA": [4.428, 3.061]}, "strain_of_a_c_that_sets_the_plane_percent": {"LDA": [-2.71, 4.85]}, "energy_over_the_stress-free_cell_meV_per_formula_unit": {"LDA": 31.4}}, "notes_on_the_results": {"doubts": ["In PBEsol a vibration that carries a dipole is so soft that the static permittivity normal to the film is uncertain by more than 20%.", "In r²SCAN+rVV10, PBEsol and the LDA a vibration is so flat that the space group, and the directions of any tilts or polarisation, aren't settled."]}, "run_times": ["a search with the learned potential PET-MAD, 3 runs (12 to 24 atoms): 54 to 121 s each on 16 vCPUs (AMD EPYC).", "PBEsol relaxation in VASP, 8 runs (12 to 24 atoms): 354 to 986 s each on 16 vCPUs (AMD EPYC, Intel Xeon).", "PBEsol forces on displaced atoms in VASP, 12 runs (24 atoms): 512 to 1,210 s each on 16 vCPUs (AMD EPYC, Intel Xeon).", "r²SCAN+rVV10 relaxation in VASP, 4 runs (12 to 24 atoms): 1,184 to 1,550 s each on 16 vCPUs (AMD EPYC).", "PBEsol permittivity and Born charges by perturbation theory in VASP, 3 runs (24 atoms): 1,011 to 1,242 s each on 16 vCPUs (AMD EPYC, Intel Xeon).", "r²SCAN+rVV10 forces on displaced atoms in VASP, 6 runs (24 atoms): 692 to 898 s each on 16 vCPUs (AMD EPYC, Intel Xeon).", "r²SCAN+rVV10 relaxation under constant forces in VASP, 5 runs (24 atoms): 1,252 to 2,417 s each on 16 vCPUs (AMD EPYC, Intel Xeon).", "r²SCAN+rVV10 levels on a fine mesh in VASP (24 atoms): 515 s on 16 vCPUs (AMD EPYC).", "PBEsol relaxation under constant forces in VASP, 2 runs (24 atoms): 687 to 1,317 s each on 16 vCPUs (AMD EPYC).", "PBEsol levels on a fine mesh in VASP, 3 runs (24 atoms): 166 to 295 s each on 16 vCPUs (AMD EPYC, Intel Xeon).", "LDA relaxation in VASP, 3 runs (12 to 24 atoms): 307 to 1,297 s each on 16 vCPUs (AMD EPYC).", "LDA forces on displaced atoms in VASP, 4 runs (24 atoms): 174 to 503 s each on 16 vCPUs (AMD EPYC, Intel Xeon).", "LDA permittivity and Born charges by perturbation theory in VASP (24 atoms): 925 s on 16 vCPUs (AMD EPYC).", "LDA relaxation under constant forces in VASP (24 atoms): 1,009 s on 16 vCPUs (AMD EPYC).", "LDA levels on a fine mesh in VASP (24 atoms): 217 s on 16 vCPUs (AMD EPYC).", "HSE06 single point in VASP, 2 runs (24 atoms): 667 to 783 s each on 32 vCPUs (AMD EPYC).", "dielectric-dependent hybrid single point in VASP (24 atoms): 395 s on 32 vCPUs (AMD EPYC)."]}